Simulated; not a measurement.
{"formula": "GaZr2Te4", "space_group": "P2/m", "property": "orbital make-up of the electronic states", "method": {"name": "r²SCAN+rVV10, with Löwdin's projections of the states", "program": "our DFT code", "known_error": "In our tests on 61 crystals, our DFT code and VASP agreed within 0.05 eV on a centre and 1 point on a share nine times in ten, but another choice of orbitals often changes a share by 10 to 60% of itself, and typically moves a centre by 0.1 eV, or by 0.3 for an early metal's d and 0.7 for a metal's p."}, "notes": ["Our DFT code projects the states on free atoms' orbitals, made orthogonal by Löwdin's method, and our own script averages over energy, so counts and shares are approximate.", "A shell's centre is the mean energy of the middle 80% of its filled states, over all its element's atoms, and its marks are the means around their 10% and 90% points. Its count includes its share of the bonds, so a formally empty shell has one too.", "Energies are from the Fermi level, and states are counted down to −17 eV. A shell may have gaps between its marks, so its centre is a mean and needn't be a level. Weight in a distant band can pull a mark far out, and the centre too.", "Densities of states are of both spins, and are converged to about 5%, except beside narrow peaks and in dips. Those at the Fermi level are averaged over about 0.1 eV, so beside a steep edge they take in its tail.", "The rest of the states lies in shells that aren't named, such as most elements' outer s, or in no orbital, as between the atoms. Most metals' empty p shells aren't projected on, so their neighbours' counts and shares take in part of that weight.", "These states are calculated without spin–orbit coupling, which would split Te 5p."], "values": {"filled_shells": {"Ga 4s": {"electrons_per_atom": 1.8, "centre_eV": -4.55, "lower_mark_eV": -7.4, "upper_mark_eV": -1.2}, "Ga 4p": {"electrons_per_atom": 1.3, "centre_eV": null, "lower_mark_eV": null, "upper_mark_eV": -1.8}, "Zr 4d": {"electrons_per_atom": 2.9, "centre_eV": -2.87, "lower_mark_eV": null, "upper_mark_eV": -0.5}, "Te 5s": {"electrons_per_atom": 1.7, "centre_eV": -11.56, "lower_mark_eV": -12.2, "upper_mark_eV": -9.2}, "Te 5p": {"electrons_per_atom": 4.4, "centre_eV": -3.13, "lower_mark_eV": -5.0, "upper_mark_eV": -1.5}}, "states_at_the_fermi_level_per_eV_per_atom": 0.4, "mean_states_per_eV_per_atom_in_ranges_from_the_fermi_level": {"−1.5 to 0 eV": 0.34, "−0.3 to 0 eV": 0.35, "0 to 0.3 eV": 0.48, "0 to 1.5 eV": 0.58}, "shares_at_the_fermi_level_percent": {"Zr 4d": 72, "Te 5p": 16, "Ga 4p": 6, "Ga 4s": 1, "Te 5s": 1, "the rest": 4}, "states_at_the_fermi_level_per_eV_per_atom_of_its_element": {"Ga 4s": 0.037, "Ga 4p": 0.16, "Zr 4d": 1.0, "Te 5s": 0.007, "Te 5p": 0.11}}, "structure": {"cell": {"a": 6.889, "b": 3.986, "c": 7.849, "beta": 90.59}, "sites": [["Ga", "1a", 0, 0, 0], ["Zr", "1c", 0, 0, 0.5], ["Zr", "1h", 0.5, 0.5, 0.5], ["Te", "2m", 0.3324, 0, 0.2718], ["Te", "2n", 0.1703, 0.5, 0.73]], "relaxed_in": "r²SCAN+rVV10", "starting_structure": "a calculated one from the Alexandria database"}, "ground_state": {"method": "r²SCAN+rVV10", "program": "our DFT code", "energy_above_hull_meV_per_atom": 111, "magnetic_order": "none"}, "notes_on_the_results": {"notes": ["Part of Ga 4p lies far down, among the s bands, which pull its lower mark down to −11.8 eV, and can pull its centre too, which comes out at −5.13 eV, so neither is given as a value.", "Part of Zr 4d lies far down, among the s bands, which pull its lower mark down to −7.5 eV, so that isn't given as a value.", "Within 1.5 eV of the Fermi level the density of states, per eV and atom and averaged over about 0.1 eV, is highest (0.76) at +1.30 eV. Within 1.5 eV of the Fermi level it is lowest (0.18) at −0.60 eV."]}, "run_times": {"this_property": ["Our DFT code, r²SCAN+rVV10 single point with density of states (7 atoms, 225 k-points, 1,530-point k-mesh for the density of states): 21 s on 16 vCPUs (AMD EPYC)."]}}